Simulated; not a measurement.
{"defect": "a vacancy of N", "passivant": "H", "place": "1.2 Å into the amorphous Si₃N₄ from interface 1, the metal face, (0001), of Al₀.₂₅Ga₀.₇₅N under Si₃N₄", "stack": "Si₃N₄ on the polar faces of Al₀.₂₅Ga₀.₇₅N", "series": ["the passivants of one N vacancy (at N253, a vacancy of N) in a stack of Si₃N₄ on the polar faces of Al₀.₂₅Ga₀.₇₅N, by the passivant", "H at the N vacancy of amorphous Si₃N₄ in a stack of Si₃N₄ on the polar faces of Al₀.₂₅Ga₀.₇₅N, by its depth at interface 1, the metal face, (0001), of Al₀.₂₅Ga₀.₇₅N under Si₃N₄", "H, at the vacancy that N253 leaves in a stack of Si₃N₄ on the polar faces of Al₀.₂₅Ga₀.₇₅N, and in stacks of the same bonding, by the channel's share of Al"], "model": "The clean cell has 292 atoms and is 11.5 × 11.5 Å in the plane. It repeats 12 Å of Al₀.₂₅Ga₀.₇₅N and 11 Å of amorphous Si₃N₄, with no vacuum. In the plane the Al₀.₂₅Ga₀.₇₅N has r²SCAN's lattice constant of GaN (a = 3.184 Å). About a quarter of each plane's cations are Al, at random, but its band edges are an ordered alloy's. The film is one small network of about 3.0 g/cm³, which stands in for the glass. 10% of its atoms are H, which its band edges and permittivity leave out. Interface 1 has ten Ga–N and three Al–N bonds to the film. Interface 2 has seven N–Si bonds to the film, with three threefold N atoms left unbonded to it. Both faces' bonding was chosen by counting electrons, to fill every bond and to offset the crystal's polarisation. In r²SCAN the highest filled level, which lies mostly on N in the film, is 0.5 eV over the channel's valence edge. The cell has one twofold N atom, five fourfold N atoms and one fivefold Si atom. The cell has the bonds of a model of Si₃N₄ on the polar faces of GaN. That is one of 48 networks that were annealed by switching bonds under a model of springs, with 21 H atoms on chosen sorts of site. The learned potential PET-MAD relaxed the lowest, and r²SCAN chose among eight for a low energy, a clean gap, a small field in the channel and a usual density. The cell was aged until 47 anneals and pushes with PET-MAD proposed nothing that r²SCAN put 0.01 eV lower. r²SCAN then relaxed its atoms and its period. A real interface has many local structures, and this is only one.", "method": "Plane-wave PAW DFT in our DFT code, with waves that fade out about a cutoff of 510 eV and end at 561, the one k-point (¼, ¼, ¼) and 0.01 eV of Gaussian smearing. The meta-GGA r²SCAN and the screened hybrid HSE06 each relaxed all the atoms, at a fixed lattice. The learned potential PET-MAD, which knows no charge, relaxed 72 starts of the bare defect and 44 with the passivant, and proposed their forms. Rough neutral single points, and then the relaxed states' orbitals, suggested which charges could be stable with the Fermi level between about 0.0 and 5.1 eV on HSE06's scale below. No charge past ±4 was tried, nor past ±2 in a cell that differs from the clean one only by an O atom or an added H. r²SCAN relaxed the likeliest forms, and any that were built by rule, with the charge +3, +2, +1, 0, −1, −2, −3 or −4 when bare and +4, +3, +2, +1, 0, −1 or −2 with the passivant. In each charge that the bare defect or the passivated one held, it also relaxed any new form among the lowest two that another learned potential found from those forms and 32 or more distortions. For the bare and the passivated defect that search had two rounds, whose starts and forms are counted together, repeats included. The second had more and other distortions, and handed up to twice as many forms to r²SCAN. A state of the lone interstitial had counted only by a dangling bond that the defect had made further out, so its charge and those beside it then had two more rounds of the search from distortions. At the last, a form in which the passivant had left the vacancy also counted if its charge lay at either of them. Where the passivant lay over 1.2 Å above or below the vacancy, and the fitted dipole put the charge towards that, the model of the images was centred where that dipole was least, of five points from one to the other. At the last, one or more charges were also relaxed from the next charge's atoms. HSE06 relaxed the lowest of them, and further starts. Each charge's lowest state was then solved again with a free spin and a search for lower electronic states. A charge counts only if it stays at the defect, and its periodic images are removed by this study's own solution of Komsa and Pasquarello's model for layered dielectrics. The single points are only of the charges that HSE06 holds. So small a cell can't show a shallow level. A layer's band edges are calculated apart, in the same functional on a k-mesh, and lined up by the potential at its inner atoms. They are the bulk material's, and lack a thin layer's confinement, though a monolayer's are those of the lone sheet. A crystal's have r²SCAN's shift from spin–orbit coupling, which nothing else has, and a glass's lie in the tails of its bands. No energy has vibrations or temperature.", "known_errors": "Against 10 measured activation energies of H₂'s reaction with dangling bonds and of the H's loss, with zero-point terms, HSE06 was 0.35 eV off on average (16% of their size). That missed our marks, but beat predicting no change between like cases. The others' mean misses were: HISS 0.36 eV (17%), r²SCAN 0.39 eV (18%). At the Si and Ge of a channel, its barriers counted from H₂ in the gas were on average 0.33 eV too low (21%), and its energies to free an H atom 0.48 eV too high (18%). Some of the measured barriers count from H₂ dissolved in the oxide, which could move that first error by 0.1 eV (6%) either way. Those are all in Si, SiGe, SiC or SiO₂, and no other material's, passivant's or step's energy was checked. r²SCAN's anharmonic X–H stretches were on average 2.6% from 12 measured ones, some of them on free surfaces. That failed our check, as it did no better between like cases than predicting no change. Against 10 measured levels of dangling bonds at Si and SiC under SiO₂, HSE06 was 0.58 eV off on average (28% of the gap). That failed our check, as it did no better between like cases than predicting no change. On Si its +1/0 levels were on average 0.31 eV too low (28%), and its 0/−1 levels 0.13 eV too high (12%). On SiC those of a C adatom over a second-layer C, which may not be the measured centre, were 2.01 eV too high (62%). On the hollow site, which was tried afterwards, its +1/0 level was 0.43 eV too low (13%), and its 0/−1 level 0.92 eV too high (28%). Against 46 measured levels of main-group defects in bulk crystals, placed in the middle of such stacks' channels, HSE06 gave a value for 43, and was 0.13 eV off on average (7% of the gap). That missed our marks, but beat predicting no change between like cases. Against 24 measured levels of transition metals placed likewise, HSE06 was 0.18 eV off on average (13% of the gap). That passed our check. Against 9 measured levels in insulators, which are less surely assigned, HSE06 gave a value for 7, and was 0.54 eV off on average (8% of the insulator's calculated gap), mostly too low. That missed our marks, but beat predicting no change between like cases. Against 36 measured valence offsets at insulators, HSE06 was 0.73 eV off on average (36% of their size), mostly too low. That missed our marks, but beat predicting no change between like cases. HSE06's isotropic hyperfine couplings were a median of 22% from 9 measured ones. That missed our marks, but beat predicting no change between like cases. This stack's HSE06 barrier for holes from Al₀.₂₅Ga₀.₇₅N into amorphous Si₃N₄, at its (0001) face, is 0.83 eV (19% of the latter layer's calculated gap) under one laboratory's measurement. This stack's HSE06 barrier for electrons from Al₀.₂₅Ga₀.₇₅N into amorphous Si₃N₄, at its (0001) face, is 0.70 eV (94%) over one laboratory's measurement. At the nitride's K centre (a dangling bond on Si with three N behind it), HSE06 had the neutral's spin on that Si, as measured, at 6 of 6 sites, and the measured negative U at 2 of 6 sites (with no value at 1). The mean of its two levels was 1.22 eV too low (27% of the gap). This is no independent check. A 4×4 k-mesh moved r²SCAN's formation energies of seven defects by up to 0.03 eV (about 1%) in a stack on Si that is 12 Å wide, and a Si vacancy's by 0.18 eV (about 5%) in one of 11 Å. The search for forms had one round unless the method says two, and it can miss a lower one, above all in a glass. After one round, a harder search put some charge over 0.1 eV lower in r²SCAN in 18 of 70 random defects, by 0.55 eV on average (19% of those formation energies) and up to 1.3. After two, a third round did so in 8 of 50 others, by 0.47 eV on average (23% of those formation energies) and up to 1.0. A state with fewer than two unpaired electrons had our DFT code's light search for lower electronic states, and its standard one lowered none of 180 such states. In 139 defects, VASP's r²SCAN levels on the same structures differed by 0.02 eV on average (0.8% of the first layer's HSE06 gap). In 73 cases drawn at random, a wider search from another seed found a passivated form over 0.1 eV lower in r²SCAN for 21, by up to 3.44 eV (74% of its binding energy). In 69 cases, VASP's r²SCAN binding energy on the same structures differed by 0.03 eV on average (0.5%).", "notes": ["In HSE06's charge +4 the passivant has left the vacancy's neighbours, and bonds only to N269. That charge's energies and levels are those of the open vacancy with the passivant beside it.", "In HSE06's charge +3 the passivant has left the vacancy's neighbours, and bonds only to N269. That charge's energies and levels are those of the open vacancy with the passivant beside it.", "In HSE06's charge +2 the passivant has left the vacancy's neighbours, and bonds only to N276. That charge's energies and levels are those of the open vacancy with the passivant beside it.", "In HSE06's charge +1 the passivant has left the vacancy's neighbours, and bonds only to N276. That charge's energies and levels are those of the open vacancy with the passivant beside it.", "The lone interstitial: In HSE06's charge +1 it brings the new bond N245–H293. In HSE06's charge −1 it brings the new bonds H164–N175 and Si224–H293. In HSE06's charge 0 the defect's rebonding has left Si196 short of a bond, about 7 Å away and 0.7 Å into the amorphous Si₃N₄ from interface 2, the N face, (000-1), of Al₀.₂₅Ga₀.₇₅N under Si₃N₄. In HSE06's charge 0 the defect's rebonding has left Si224 short of a bond, about 4 Å away and 2.4 Å into the amorphous Si₃N₄ from interface 2, the N face, (000-1), of Al₀.₂₅Ga₀.₇₅N under Si₃N₄. In charge 0 an unpaired electron is centred there. A carrier on such an atom counts as staying at the defect, but the place given and the model of the images don't follow it there. In HSE06's charge −1 one of the stack's own H atoms has left its bond (N6–H164), which makes another defect. Its energy and levels include that reaction.", "In HSE06 the valence band of amorphous Si₃N₄ reaches into the gap of Al₀.₂₅Ga₀.₇₅N, to 0.69 eV, so a level or a Fermi level under that lies in that band.", "Bare: A level within about 1 eV of an edge of amorphous Si₃N₄ may be that of a carrier which the glass traps by itself, beside the defect.", "With the passivant: In charge +2 the atoms ended in different forms in HSE06 and r²SCAN, so part of their difference is one of structure.", "With the passivant: A level within about 1 eV of an edge of amorphous Si₃N₄ may be that of a carrier which the glass traps by itself, beside the defect.", "With the passivant: In charge +4 it lies 3.7 Å into the amorphous Si₃N₄ from interface 1, the metal face, (0001), of Al₀.₂₅Ga₀.₇₅N under Si₃N₄.", "With the passivant: In charge +3 it lies 3.7 Å into the amorphous Si₃N₄ from interface 1, the metal face, (0001), of Al₀.₂₅Ga₀.₇₅N under Si₃N₄.", "The interstitial H that some binding energies count from isn't at the named place in every charge. In HSE06 its charge −1 lies 3.3 Å into the amorphous Si₃N₄."], "conventions": "Edges, levels and orbitals count from each functional's own valence edge of Al₀.₂₅Ga₀.₇₅N, where that layer comes nearest to the bare defect, though a lone interstitial inside that layer counts from the edge at its own place. A built-in field makes that edge vary with depth, which moves any energy that changes the charge. A binding energy is what it takes to remove the passivant, and a reaction energy is negative where passivation gives energy off. An energy at an edge or at mid-gap has the Fermi level there in Al₀.₂₅Ga₀.₇₅N, and each defect in its lowest held charge. Atoms keep their numbers in the clean stack, added ones follow those, and z runs across the layers. Each near atom is at its periodic image nearest the defect, so a bond may cross the cell's edge. An IAO charge is an atom's charge in our DFT code's intrinsic atomic orbitals.", "band_edges_eV": {"HSE06": {"Al₀.₂₅Ga₀.₇₅N": {"valence": 0.0, "conduction": 3.72}, "amorphous Si₃N₄": {"valence": 0.69, "conduction": 5.13}}, "HISS": {"Al₀.₂₅Ga₀.₇₅N": {"valence": 0.0, "conduction": 4.6}, "amorphous Si₃N₄": {"valence": 0.62, "conduction": 5.89}}, "TASK": {"Al₀.₂₅Ga₀.₇₅N": {"valence": 0.0, "conduction": 3.68}, "amorphous Si₃N₄": {"valence": 0.77, "conduction": 5.28}}, "r²SCAN": {"Al₀.₂₅Ga₀.₇₅N": {"valence": 0.0, "conduction": 2.9}, "amorphous Si₃N₄": {"conduction": 4.3}}, "G₀W₀ from HSE06, in the bulk crystal, on HSE06's scale, with no like correction to the defect's levels": {"known_error": "G₀W₀'s edges aren't shown to be better than the hybrids'. It has no vertex terms or vibrations, its gap of Si is 1.41 eV, or 26% over the 1.12 measured at room temperature, and a start from r²SCAN made seven crystals' gaps 6 to 15% narrower.", "Al₀.₂₅Ga₀.₇₅N": {"valence": -0.83, "conduction": 3.66}}}, "binding_energy_eV": {"against a free H atom": {"with both in charge +3": {"HSE06": 2.78, "HISS": 2.85, "r²SCAN": 2.98}, "with both in charge +2": {"HSE06": 3.86, "HISS": 3.94, "r²SCAN": 3.84}, "with both in charge +1": {"HSE06": 2.29, "HISS": 2.29, "r²SCAN": 2.31}, "with both in charge 0": {"HSE06": 2.95, "HISS": 3.07, "r²SCAN": 2.97}, "at the valence edge": {"HSE06": 3.58, "HISS": 4.02, "r²SCAN": 3.15}, "at mid-gap": {"HSE06": 2.71, "HISS": 2.73, "r²SCAN": 2.54}, "at the conduction edge": {"HSE06": 2.37, "HISS": 2.1, "r²SCAN": 2.63}}, "against interstitial H, as found at one place 5.7 Å into the amorphous Si₃N₄": {"at the valence edge, where HSE06 gives that the charge +1": {"HSE06": -0.8}, "at mid-gap, where HSE06 gives that the charge +1": {"r²SCAN": 0.09}, "at the conduction edge, where HSE06 gives that the charge −1": {"HSE06": -0.82, "r²SCAN": -0.36}}}, "reaction_energy_at_mid-gap_eV": {"exchanging atoms with H₂ molecules": {"HSE06": -0.45, "HISS": -0.47, "r²SCAN": -0.21}}, "effect on the gap of Al₀.₂₅Ga₀.₇₅N": {"bare, it has a deep level in the gap; with the passivant, it has a deep level in the gap, but in charge +4 and +2 the passivant has left the vacancy": ["HSE06", "HISS", "TASK"], "bare, it has a deep level in the gap; with the passivant, it has a deep level in the gap, but in charge +2 the passivant has left the vacancy": ["r²SCAN"]}, "lowest_held_charges_as_the_Fermi_level_rises_through_that_gap": {"bare": {"HSE06": ["+3", "+1", "0", "−1"], "HISS": ["+3", "+1", "0", "−1"], "TASK": ["+3", "+1", "0", "−1"], "r²SCAN": ["+3", "+1", "0", "−1"]}, "passivated": {"HSE06": ["+4", "+2", "0"], "HISS": ["+4", "+2", "0"], "TASK": ["+4", "+2", "0"], "r²SCAN": ["+2", "0"]}}, "charge_transition_levels_eV": {"bare": {"+3/+2, which are never the lowest together in HSE06": {"HSE06": 1.35, "HISS": 1.8, "TASK": 0.81, "r²SCAN": 0.69}, "+3/+1": {"HSE06": 1.03, "HISS": 1.45, "TASK": 0.48, "r²SCAN": 0.42}, "+2/+1, which are never the lowest together in HSE06": {"HSE06": 0.72, "HISS": 1.09, "TASK": 0.15, "r²SCAN": 0.15}, "+1/0": {"HSE06": 2.93, "HISS": 3.39, "TASK": 2.59, "r²SCAN": 2.34}, "0/−1": {"HSE06": 3.15, "HISS": 3.63, "TASK": 2.73, "r²SCAN": 2.56}}, "passivated": {"+4/+3, which are never the lowest together in HSE06": {"HSE06": 0.8, "HISS": 1.16, "TASK": 0.27, "r²SCAN": 0.09}, "+4/+2": {"HSE06": 0.54, "HISS": 0.94, "TASK": 0.02, "r²SCAN": -0.04}, "+3/+2, which are never the lowest together in HSE06": {"HSE06": 0.27, "HISS": 0.72, "TASK": -0.24, "r²SCAN": -0.17}, "+2/+1, which are never the lowest together in HSE06": {"HSE06": 2.28, "HISS": 2.74, "TASK": 1.89, "r²SCAN": 1.68}, "+2/0": {"HSE06": 2.28, "HISS": 2.68, "TASK": 1.7, "r²SCAN": 1.68}, "+1/0, which are never the lowest together in HSE06": {"HSE06": 2.28, "HISS": 2.62, "TASK": 1.51, "r²SCAN": 1.68}}}, "agreement_of_the_functionals": {"spread_of_the_binding_energy_at_mid-gap": "0.19 eV, or 7% of HSE06's binding energy", "all_give_the_reaction_with_the_elements_one_sign": true}, "bare_at_mid-gap_in_HSE06": [{"charge": "+1", "net_spin_moment_mu_B": 0, "atoms": [{"atom": "Si211", "bonds_angstrom": {"N276": 1.704, "N275": 1.74, "N151": 1.791}, "bond_angles_degrees": [109.9, 110.2, 116.5], "iao_charge": 1.22, "iao_charge_in_the_clean_stack": 1.47}, {"atom": "Si198", "bonds_angstrom": {"N243": 1.705, "N238": 1.723, "N262": 1.749}, "bond_angles_degrees": [103.0, 107.1, 125.3], "iao_charge": 1.24, "iao_charge_in_the_clean_stack": 1.47}, {"atom": "Ga149", "bonds_angstrom": {"N135": 1.95, "N133": 1.957, "N123": 1.973}, "bond_angles_degrees": [107.6, 109.9, 110.8], "iao_charge": 0.58, "iao_charge_in_the_clean_stack": 0.84}], "distances_across_the_defect_angstrom": {"Si198–Ga149": 2.87, "Si211–Ga149": 2.88, "Si211–Si198": 3.05}, "largest_move_of_a_host_atom_angstrom": {"within 5 Å": 0.15, "beyond": 0.04}, "localised_orbitals": [{"eV": 3.55, "spin": "both", "filling": 0.0, "share_on_the_near_atoms": 0.84, "largest_shares": {"Si211": 0.25, "Si198": 0.23, "Ga149": 0.08, "N276": 0.07}}, {"eV": 4.41, "spin": "both", "filling": 0.0, "share_on_the_near_atoms": 0.35, "largest_shares": {"Ga149": 0.09, "Si198": 0.06, "Si211": 0.04, "N135": 0.04}}], "included_correction_for_periodic_images_eV": 0.12}], "passivated_in_HSE06": [{"charge": "+4", "net_spin_moment_mu_B": 0, "atoms": [{"atom": "H293", "bonds_angstrom": {"N269": 1.013}, "iao_charge": 0.28}], "new_bonds_angstrom": {"Si211–N286": 2.12, "N269–H293": 1.01}, "largest_move_of_a_host_atom_angstrom": {"within 5 Å": 1.07, "beyond": 0.42}, "included_correction_for_periodic_images_eV": 1.69}, {"charge": "+3", "net_spin_moment_mu_B": 1, "atoms": [{"atom": "H293", "bonds_angstrom": {"N269": 1.029}, "iao_charge": 0.3}, {"atom": "Si211", "bonds_angstrom": {"N276": 1.692, "N275": 1.724, "N151": 1.775}, "bond_angles_degrees": [111.7, 112.4, 121.1], "iao_charge": 1.25, "iao_charge_in_the_clean_stack": 1.47}], "new_bonds_angstrom": {"N269–H293": 1.03}, "largest_move_of_a_host_atom_angstrom": {"within 5 Å": 0.21, "beyond": 0.27}, "hirshfeld_spins": {"Si211": 0.29, "Si198": 0.13, "Ga149": 0.11, "N276": 0.08}, "hyperfine_couplings_MHz": [{"atom": "Si211", "isotope": "Si-29", "isotropic": -183.4, "principal_values": [-238.5, -156.1, -155.5]}, {"atom": "Ga149", "isotope": "Ga-69", "isotropic": -15.4, "principal_values": [-36.1, -35.9, 25.7]}, {"atom": "Si198", "isotope": "Si-29", "isotropic": -13.6, "principal_values": [-27.6, -7.1, -6.2]}, {"atom": "N276", "isotope": "N-14", "isotropic": 6.6, "principal_values": [1.6, 1.8, 16.4]}], "localised_orbitals": [{"eV": 1.28, "spin": "down", "filling": 0.0, "share_on_the_near_atoms": 0.33, "largest_shares": {"Si211": 0.22, "Si198": 0.16, "Ga149": 0.14, "N243": 0.08}}], "included_correction_for_periodic_images_eV": 0.98}, {"charge": "+2", "net_spin_moment_mu_B": 0, "atoms": [{"atom": "H293", "bonds_angstrom": {"N276": 1.045}, "iao_charge": 0.31}], "new_bonds_angstrom": {"N276–H293": 1.05}, "largest_move_of_a_host_atom_angstrom": {"within 5 Å": 0.19, "beyond": 0.22}, "included_correction_for_periodic_images_eV": 0.47, "near_atoms_angstrom": {"Si211": [0.4, -1.14, 0.15], "N275": [0.25, -1.16, 1.9], "Ga149": [-0.68, -0.12, -2.19], "N276": [2.19, -0.95, -0.34], "Si198": [-2.63, -0.64, 0.16], "N240": [2.12, 1.73, -0.08], "N151": [-0.01, -2.78, -0.47], "N262": [-2.32, -0.06, 1.74], "Si225": [-1.01, -0.37, 2.84], "N242": [-0.16, 2.65, 1.63], "N135": [-0.27, 1.73, -2.6], "Si218": [3.1, 0.41, 0.44], "Si229": [1.53, 2.59, 1.21], "H293": [2.67, -1.86, -0.13], "N123": [0.66, -1.35, -2.92], "Ga142": [1.6, 2.13, -2.06], "Al141": [2.37, -0.91, -2.34]}}, {"charge": "+1", "net_spin_moment_mu_B": 1, "atoms": [{"atom": "H293", "bonds_angstrom": {"N276": 1.044}, "iao_charge": 0.31}, {"atom": "Si198", "bonds_angstrom": {"N238": 1.724, "N243": 1.735, "N262": 1.779, "Ga149": 2.658}, "bond_angles_degrees": [92.1, 103.5, 105.6, 107.5, 119.2, 127.4], "iao_charge": 1.15, "iao_charge_in_the_clean_stack": 1.47}, {"atom": "Si211", "bonds_angstrom": {"N275": 1.765, "N151": 1.822, "N276": 1.862, "Ga149": 2.729}, "bond_angles_degrees": [87.2, 102.3, 104.0, 106.4, 112.2, 137.8], "iao_charge": 0.99, "iao_charge_in_the_clean_stack": 1.47}], "new_bonds_angstrom": {"Ga149–Si198": 2.66, "N276–H293": 1.04}, "largest_move_of_a_host_atom_angstrom": {"within 5 Å": 0.3, "beyond": 0.17}, "hirshfeld_spins": {"Si198": 0.26, "Si211": 0.26, "Ga149": 0.1, "N133": 0.05}, "hyperfine_couplings_MHz": [{"atom": "Si211", "isotope": "Si-29", "isotropic": -655.9, "principal_values": [-721.9, -624.0, -621.9]}, {"atom": "Si198", "isotope": "Si-29", "isotropic": -434.0, "principal_values": [-499.5, -402.1, -400.4]}, {"atom": "Ga149", "isotope": "Ga-69", "isotropic": -181.5, "principal_values": [-210.6, -197.1, -136.8]}, {"atom": "N238", "isotope": "N-14", "isotropic": 22.1, "principal_values": [19.9, 20.2, 26.2]}], "localised_orbitals": [{"eV": 1.69, "spin": "up", "filling": 1.0, "share_on_the_near_atoms": 0.74, "largest_shares": {"Si211": 0.23, "Si198": 0.23, "Ga149": 0.1, "N133": 0.06}}, {"eV": 3.45, "spin": "down", "filling": 0.0, "share_on_the_near_atoms": 0.72, "largest_shares": {"Si211": 0.23, "Si198": 0.22, "Ga149": 0.12, "N133": 0.05}}, {"eV": 4.96, "spin": "down", "filling": 0.0, "share_on_the_near_atoms": 0.35, "largest_shares": {"Ga149": 0.09, "Si211": 0.08, "Si198": 0.06, "Ga142": 0.04}}], "included_correction_for_periodic_images_eV": 0.13}, {"charge": "0", "net_spin_moment_mu_B": 0, "atoms": [{"atom": "H293", "bonds_angstrom": {"Si211": 1.459}, "iao_charge": -0.16}], "new_bonds_angstrom": {"Ga149–Si198": 2.5, "Si211–H293": 1.46}, "largest_move_of_a_host_atom_angstrom": {"within 5 Å": 0.34, "beyond": 0.11}, "localised_orbitals": [{"eV": 1.28, "spin": "both", "filling": 1.0, "share_on_the_near_atoms": 0.61, "largest_shares": {"Si198": 0.21, "Ga149": 0.15, "N243": 0.12, "H293": 0.1}}], "included_correction_for_periodic_images_eV": 0.0}], "hydrogen's_vibrations_in_r²SCAN": {"charge": "+2", "stretches_with_only_that_bond's_atoms_moving_per_cm": [{"bond": "N276–H293", "length_angstrom": 1.05, "with_H": {"harmonic": 2914, "anharmonic_fundamental": 2598}, "with_D": {"harmonic": 2129, "anharmonic_fundamental": 1964}}], "harmonic_modes_of_its_H_with_all_other_atoms_held_per_cm": [1011, 1214, 2822], "their_zero_point_energy_eV": {"H": 0.313, "D": 0.221}}, "higher_forms_with_the_passivant": {"charge +4": {"r²SCAN": [{"eV_higher": 0.68, "net_spin_moment_mu_B": 0, "new_bonds_angstrom": {"H160–Si201": 1.79, "Si211–N286": 2.0, "N238–H293": 1.02}}, {"eV_higher": 1.19, "net_spin_moment_mu_B": 0, "new_bonds_angstrom": {"Si211–N286": 2.01, "N243–H293": 1.04}}, {"eV_higher": 1.27, "net_spin_moment_mu_B": 0, "new_bonds_angstrom": {"H160–Si201": 1.82, "Si211–N286": 1.99, "N262–H293": 1.05}}]}, "charge +2": {"HSE06": [{"eV_higher": 0.03, "net_spin_moment_mu_B": 0, "new_bonds_angstrom": {"N269–H293": 1.03}}, {"eV_higher": 0.13, "net_spin_moment_mu_B": 0, "new_bonds_angstrom": {"Ga149–H293": 1.95, "Si198–H293": 1.56, "Si211–N286": 2.02}}], "r²SCAN": [{"eV_higher": 0.09, "net_spin_moment_mu_B": 0, "new_bonds_angstrom": {"Ga149–H293": 1.92, "Si198–H293": 1.57, "Si211–N286": 2.04}}, {"eV_higher": 0.22, "net_spin_moment_mu_B": 0, "new_bonds_angstrom": {"N243–H293": 1.03}}, {"eV_higher": 0.26, "net_spin_moment_mu_B": 0, "new_bonds_angstrom": {"Si211–H293": 1.59}}, {"eV_higher": 0.84, "net_spin_moment_mu_B": 0, "new_bonds_angstrom": {"N275–H293": 1.03}}, {"eV_higher": 1.19, "net_spin_moment_mu_B": 0, "new_bonds_angstrom": {"N262–H293": 1.04}}, {"eV_higher": 1.92, "net_spin_moment_mu_B": 0, "new_bonds_angstrom": {"N151–H293": 1.02, "H152–N185": 1.03}, "broken_bonds_angstrom": {"N151–H152": 1.74}}]}, "charge +1": {"HSE06": [{"eV_higher": 0.23, "net_spin_moment_mu_B": 1, "new_bonds_angstrom": {"Si211–H293": 1.52}}, {"eV_higher": 0.34, "net_spin_moment_mu_B": 1, "new_bonds_angstrom": {"Si198–H293": 1.52}}], "r²SCAN": [{"eV_higher": 0.14, "net_spin_moment_mu_B": 1, "new_bonds_angstrom": {"Si211–H293": 1.52}}, {"eV_higher": 0.27, "net_spin_moment_mu_B": 1, "new_bonds_angstrom": {"Ga149–H293": 1.93, "Si198–H293": 1.53}}, {"eV_higher": 0.38, "net_spin_moment_mu_B": 1, "new_bonds_angstrom": {"Ga149–Si198": 2.57, "N269–H293": 1.03}}, {"eV_higher": 1.06, "net_spin_moment_mu_B": 1, "new_bonds_angstrom": {"Ga149–Si198": 2.61, "N275–H293": 1.03}}, {"eV_higher": 1.31, "net_spin_moment_mu_B": 1, "new_bonds_angstrom": {"Ga149–Si198": 2.5, "N262–H293": 1.04}}, {"eV_higher": 2.16, "net_spin_moment_mu_B": 1, "new_bonds_angstrom": {"Ga149–Si198": 2.59, "N151–H293": 1.02, "H152–N185": 1.03}, "broken_bonds_angstrom": {"N151–H152": 1.72}}]}, "charge 0": {"HSE06": [{"eV_higher": 0.58, "net_spin_moment_mu_B": 0, "new_bonds_angstrom": {"Ga149–Si198": 2.41, "Ga149–Si211": 2.6, "N276–H293": 1.04}}], "r²SCAN": [{"eV_higher": 0.14, "net_spin_moment_mu_B": 0, "new_bonds_angstrom": {"Ga149–Si211": 2.56, "Si198–H293": 1.49}}, {"eV_higher": 0.69, "net_spin_moment_mu_B": 0, "new_bonds_angstrom": {"Ga149–Si198": 2.39, "Si198–Si211": 2.35, "Si215–N238": 1.77, "N276–H293": 1.05}, "broken_bonds_angstrom": {"Si198–N238": 2.75, "Si215–N278": 2.98}}, {"eV_higher": 1.56, "net_spin_moment_mu_B": 0, "new_bonds_angstrom": {"Ga149–Si198": 2.41, "Si198–Si211": 2.33, "Si215–N238": 1.77, "N275–H293": 1.03}, "broken_bonds_angstrom": {"Si198–N238": 2.81, "Si215–N278": 2.99}}, {"eV_higher": 1.79, "net_spin_moment_mu_B": 0, "new_bonds_angstrom": {"Ga149–Si198": 2.37, "Si198–Si211": 2.32, "Si215–N238": 1.77, "N262–H293": 1.05}, "broken_bonds_angstrom": {"Si198–N238": 2.86, "Si215–N278": 2.98}}, {"eV_higher": 3.12, "net_spin_moment_mu_B": 0, "new_bonds_angstrom": {"Ga149–Si198": 2.41, "Ga149–Si211": 2.57, "N151–H293": 1.02, "H152–N185": 1.04}, "broken_bonds_angstrom": {"N123–Ga149": 2.42, "N151–H152": 1.68}}]}}, "charges_tried_and_not_held_with_the_passivant": {"r²SCAN": {"−1": "an electron lay in the stack's own empty states, wholly or in part", "−2": "the charge or a change of bonds went elsewhere in the stack"}}, "run_times": ["r²SCAN relaxation in our DFT code, 101 runs (291 to 293 atoms): 58 to 935 s each on 16 vCPUs (AMD EPYC, AMD EPYC 9755, Intel Xeon, Intel Xeon 6975P-C, Intel Xeon Platinum 8488C).", "search of the defect's forms with the learned potential PET-MAD, 6 runs (291 to 293 atoms): 201 to 636 s each on 16 vCPUs (AMD EPYC, Intel Xeon).", "r²SCAN single point with a search for lower states in our DFT code, 16 runs (291 to 293 atoms): 137 to 656 s each on 16 vCPUs (AMD EPYC, Intel Xeon, Intel Xeon 6975P-C).", "r²SCAN rough single points on the proposed forms in our DFT code, 14 runs (291 to 293 atoms): 73 to 374 s each on 16 vCPUs (AMD EPYC, AMD EPYC 9755, Intel Xeon, Intel Xeon 6975P-C).", "relaxations with a learned potential, and not DFT, 27 runs (291 to 293 atoms): 6 to 20 s each on one shared H100.", "HSE06 relaxation in our DFT code, 10 runs (291 to 293 atoms): 314 to 1,072 s each on 16 vCPUs (AMD EPYC, AMD EPYC 9755, Intel Xeon, Intel Xeon 6975P-C, Intel Xeon Platinum 8488C).", "HSE06 single point with a search for lower states in our DFT code, 5 runs (291 to 292 atoms): 37 to 100 s each on one H200.", "HSE06 relaxation in our DFT code, 4 runs (291 atoms): 17 to 34 s each on one H200.", "HSE06 single point with a search for lower states in our DFT code, 4 runs (291 to 293 atoms): 37 to 43 s each on one H100.", "HSE06 relaxation in our DFT code, 4 runs (292 to 293 atoms): 397 to 917 s each on 32 vCPUs (AMD EPYC, Intel Xeon).", "HSE06 single point with a search for lower states in our DFT code, 8 runs (292 to 293 atoms): 610 to 1,183 s each on 32 vCPUs (AMD EPYC, AMD EPYC 9755, Intel Xeon).", "r²SCAN single point with a search for lower states in our DFT code, 5 runs (292 to 293 atoms): 12 to 20 s each on one H100.", "HSE06 relaxation in our DFT code, 7 runs (292 to 293 atoms): 18 to 40 s each on one H100.", "r²SCAN relaxation in our DFT code, 14 runs (292 to 293 atoms): 12 to 29 s each on one H100.", "HISS single point with a search for lower states in our DFT code, 5 runs (291 to 292 atoms): 50 to 60 s each on one H100.", "HISS single point with a search for lower states in our DFT code, 3 runs (291 to 292 atoms): 49 to 59 s each on one H200.", "TASK single point with a search for lower states in our DFT code, 9 runs (291 to 292 atoms): 134 to 454 s each on 16 vCPUs (AMD EPYC, Intel Xeon 6975P-C).", "HISS single point with a search for lower states in our DFT code, 3 runs (292 atoms): 972 to 1,256 s each on 32 vCPUs (AMD EPYC, Intel Xeon).", "TASK single point with a search for lower states in our DFT code, 2 runs (292 atoms): 12 to 15 s each on one H100.", "r²SCAN displacements of hydrogen in our DFT code (292 atoms): 1,004 s on 16 vCPUs (AMD EPYC 9755)."]}